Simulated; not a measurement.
{"step": "Al(CH3CH(CH2)CH3)3* → Al(CH3CH(CH2)CH3)2* + CH3CH(CH2)CH3*", "covered_by": "Al*, 24 in the cell, or 14.9 a nm²", "abbreviations": {"CH3CH(CH2)CH3": "isobutyl, C4H9"}, "face": "RuAl(100)", "about": "Part of a network of reactions for the thermal atomic layer deposition of RuAl on itself. The slab was cut from the crystal at rev-vdW-DF2's lattice (a = 2.993 Å), and is 8.8 Å thick, with its lowest 57% of atoms held and Al outermost. In rev-vdW-DF2 it had the lowest surface energy of 8 endings of 5 low-index faces that aren't polar, each in its smallest cell, at chemical potentials midway between those of the film's equilibria with its two neighbouring solids. In rev-vdW-DF2's tests of this slab with Cl, CO and an adatom, a finer k-mesh than the energies' moved an energy of adsorption by up to 0.02 eV (0.9%), a wider cell (where the site was the same) by 0.02 eV (0.9%), and more held layers by 0.02 eV (1.2%), where the percentages are of those energies' mean size.", "method": "Plane-wave PAW DFT in our DFT code. rev-vdW-DF2 made the structures and vibrations, from starts that learned potentials proposed, and r²SCAN+rVV10, optB88-vdW and RPBE are single points on those structures. optB88-vdW is close kin to rev-vdW-DF2, so their agreement shows little. RPBE has no dispersion, so it binds large fragments too weakly, to the slab and to each other. A star marks what is adsorbed. Energies are electronic, with no zero-point energy unless they say so. PET-MAD ran with D3 dispersion. The slab is Al72Ru54, with its lowest 72 atoms held, in a cell of 1.61 nm² by 30 Å, with a dipole correction. Its k-mesh is 2×2 shifted for structures and 3×3 for energies, which are extrapolated from a Gaussian smearing of 0.2 eV. Each energy had a search for lower electronic states. rev-vdW-DF2's also tested for a magnet, and the other methods have spin only where it found one. In a bond or a structure the slab's atoms are marked (s) and the layer's (l), and z is from the slab's highest atom under the layer alone. Atoms count as bonded within 1.22 times the sum of their covalent radii plus 0.1 Å, and hollows of different stacking aren't told apart. Wavenumbers are with the slab held still, so by the reduced mass the stretch of a bond to one of its atoms is too low, by up to about half where that atom is much the lighter. The layer is held still too, so the stretch of a heavy atom's bond to one of its light atoms can be several times too low. The layer serves as the surface. Its atoms stay near their places in the lowest arrangement found in which all touch the slab, and none of the slab's moves by over about 1.8 Å. Each energy is taken against that layer alone. Whatever the equation names is added to the whole layer. Whether such a layer would form, or last at a process's temperature, isn't tested here. Each reactant and product is at its lowest found, in a cell of its own with the whole layer.", "the_layer_alone_in_rev-vdW-DF2": {"copies_by_their_bonds": {"Al to 4 Al and 1 Ru": 12, "Al to 4 Al": 6, "no bond to the slab": 6}, "contacts_of_bonding_length_between_copies": {"Al–Al": 60}}, "search": "The learned potential PET-MAD began 18 scans and 40 guesses with the bonds half made, and refined the lowest. DFT tried 4 of its lowest paths, and a lower one may exist. Moves between sites are taken to be faster than the step.", "known_errors": ["Against 15 barriers of small molecules on Ru, Rh, Ir and NiAl, derived from measurements (three are those of functionals that match molecular beams, one of them RPBE), the mean absolute error was 0.41 eV (46% of the mean size) in rev-vdW-DF2, 0.50 (55%) in r²SCAN+rVV10, 0.35 (39%) in optB88-vdW and 0.16 (18%) in RPBE. On average rev-vdW-DF2 put the 7 from the gas 0.56 eV (77%) too low, the 5 splittings on the surface 0.29 eV (31%) too low and the 3 recombinations 0.28 eV (22%) too high. In rev-vdW-DF2, 29 differences between them of over 0.2 eV (0.87 on average) were 58% off, and 86% had the right sign. So rev-vdW-DF2 missed our pass mark (0.2 eV and 25%, with differences under 50% off and 85% right in sign). RPBE met it. Trends between faces are barely tested. No measured case had a halogen, a precursor or a large ligand, or was on Mo or a silicide.", "In all 26 whole reactions that were checked against tabulated enthalpies (of metal halides, carbonyls and RuO₄), all four methods put the way from the gaseous precursor to the film too far uphill, by a mean 1.6 to 1.9 eV a molecule (47% to 57% of the mean size). Their spread doesn't show this error, and how it's shared among the steps is unknown.", "That check is of clean faces. Among spectators only two values were checked, water's binding among O on Ru and CO's barrier to burning among O on Rh (with 0.44 of a layer, against the measured 0.5), and the mean absolute error was 0.18 eV (20% of the mean size) in rev-vdW-DF2, 0.33 (37%) in r²SCAN+rVV10, 0.18 (21%) in optB88-vdW and 0.27 (30%) in RPBE. These are too few for a pass.", "A lower arrangement may exist. A fragment that is no step's reactant has seldom had such a start.", "Of 161 random states and tops on covered faces, a search twice as long from another seed found one lower by over 0.1 eV for 29 (18%), by 1.12 eV at most, and only a higher one for 25. It found one for 1 of the 2 that had none.", "In 14 random cases with no spin in the narrower cells, VASP's r²SCAN+rVV10 gave the saddles' heights over their two ends within 0.008 eV of this program's on average (1.0% of their mean size), and 0.04 eV at worst."], "outcome": "On the lowest proposed path DFT found no saddle, and its start relaxed straight to the products. The top is no stationary point: DFT relaxed it with its reacting coordinates held where PET-MAD's path was highest, and with springs on any other bond within the adsorbate that was about to part.", "in_rev-vdW-DF2": {"apart": {"Al(CH3CH(CH2)CH3)3*": "Al to 2 Al"}, "along_the_path": {"top": {"eV_against_the_top_on_the_structures_mesh": 0.0, "parting_Al1–C2_Å": 2.4, "bonded": "Al to 2 Al; C to 1 Al"}, "after": {"eV_against_the_top_on_the_structures_mesh": -0.71, "parting_Al1–C2_Å": 4.5, "bonded": "Al to 2 Al; C to 1 Al"}}, "at_the_top": {"bonds_to_the_slab_Å": {"Al1–Al(l)": [2.62, 2.95], "C2–Al(l)": [2.09]}, "own_bonds_Å": {"Al1–C2": 2.4, "C2–C5": 1.55, "C5–C7": 1.53, "C5–C11": 1.53, "Al1–C15": 2.0, "C15–C18": 1.54, "C18–C20": 1.53, "C18–C24": 1.53, "Al1–C28": 1.99, "C28–C31": 1.55, "C31–C33": 1.53, "C31–C37": 1.53}, "bader_charge_e": -0.35, "bader_charges_e": {"Al1": 2.0, "C2": -0.82, "C5": 0.08, "C7": 0.0, "C11": 0.02, "C15": -0.66, "C18": 0.08, "C20": 0.01, "C24": 0.01, "C28": -0.66, "C31": 0.08, "C33": 0.03, "C37": 0.02}, "work_function_eV": {"the_layer_alone": 4.27, "with_it": 4.05}, "wavenumbers_cm-1": "26 30 44 48 58 64 70 73 83 85 95 128 139 155 166 197 199 217 234 238 241 250 268 271 290 328 347 370 376 381 392 410 421 509 560 582 612 622 664 793 799 810 891 893 899 916 928 935 936 937 943 963 990 1004 1041 1049 1057 1132 1141 1143 1151 1155 1165 1175 1182 1187 1290 1291 1295 1300 1312 1319 1341 1341 1342 1360 1362 1364 1381 1385 1396 1421 1421 1425 1430 1431 1433 1442 1443 1445 1446 1447 1449 2801 2815 2826 2851 2865 2886 2904 2905 2907 2910 2912 2922 2925 2926 2959 2963 2964 2970 2976 2980 2982 2984 2984 2988 2990 2997 3019", "structure_Å": "Al1 0.00 0.00 5.40; C2 -1.11 -2.12 5.31; H3 -1.45 -1.36 6.04; H4 -2.11 -2.54 5.06; C5 -0.30 -3.20 6.07; H6 0.58 -2.71 6.51; C7 0.21 -4.35 5.20; H8 0.85 -3.98 4.38; H9 0.82 -5.04 5.81; H10 -0.61 -4.93 4.77; C11 -1.15 -3.74 7.23; H12 -0.57 -4.47 7.83; H13 -1.48 -2.94 7.90; H14 -2.04 -4.26 6.85; C15 -1.54 1.24 5.67; H16 -1.77 1.26 6.76; H17 -2.44 0.82 5.18; C18 -1.34 2.69 5.19; H19 -1.15 2.65 4.09; C20 -2.59 3.55 5.40; H21 -3.47 3.10 4.92; H22 -2.81 3.65 6.48; H23 -2.46 4.56 4.99; C24 -0.12 3.35 5.84; H25 0.81 2.79 5.62; H26 -0.24 3.38 6.94; H27 0.02 4.38 5.48; C28 1.29 -0.36 6.87; H29 1.56 0.63 7.29; H30 0.72 -0.86 7.67; C31 2.59 -1.16 6.56; H32 2.40 -1.86 5.73; C33 3.04 -1.99 7.77; H34 2.26 -2.70 8.08; H35 3.95 -2.56 7.54; H36 3.26 -1.33 8.63; C37 3.71 -0.22 6.12; H38 3.41 0.40 5.26; H39 4.00 0.46 6.94; H40 4.61 -0.79 5.82; Al(l) 1.14 0.29 3.05; Al(l) -0.89 -1.81 3.25"}}, "notes": ["Al(CH3CH(CH2)CH3)3* is bound differently on the clean face (Al to 4 Al and 1 Ru; C to 1 Al (×2); H to 1 Al), so the two faces' values are of unlike states.", "Al(CH3CH(CH2)CH3)3* is taken as it lands from the gas, with no full bond from its Al to the slab. A form with one may be much lower, and may be the one in which it lands on another face.", "Where a top lies below the reactants or the products, the barrier is only the rise to the higher of those.", "In RPBE the reactant lies above the free molecule at this structure, so barriers and rates from that state mean little there."], "doubts": ["Some of these results are doubtful; see the notes after them."], "notes_on_the_results": {"doubts": ["In rev-vdW-DF2 1 of 4 starts of Al(CH3CH(CH2)CH3)3* didn't stay as they were. The lowest of those became Al(CH3CH(CH2)CH3)2* + CH3CH(CH2)CH3*, 0.82 eV below the given state, which may be short-lived.", "The layer itself may not last. In rev-vdW-DF2 a structure of it in which a copy rose out of contact with the slab lay 0.27 eV lower, and was set aside."]}, "run_times": ["a search for a fragment's layers with the learned potential PET-MAD (162 atoms): 1,801 s on 16 vCPUs (AMD EPYC).", "anneals by molecular dynamics, and relaxations with a learned potential, and not DFT (150 atoms): 136 s on one shared H100.", "relaxations with a learned potential, and not DFT (150 atoms): 1 s on one shared H100.", "rev-vdW-DF2 relaxation of a slab in our DFT code, 4 runs (150 atoms): 68 to 233 s each on 16 vCPUs (AMD EPYC, Intel Xeon).", "rev-vdW-DF2 single point on a slab in our DFT code, with a search for lower electronic states, 4 runs (150 to 190 atoms): 82 to 594 s each on 16 vCPUs (AMD EPYC, Intel Xeon).", "a search for a fragment's poses with the learned potential PET-MAD (190 atoms): 3,241 s on 16 vCPUs (Intel Xeon).", "a search for a step's saddles with the learned potential PET-MAD (190 atoms): 4,867 s on 16 vCPUs (AMD EPYC).", "rev-vdW-DF2 search for a saddle and its ends in our DFT code, with the learned potential PET-MAD choosing the steps (190 atoms): 3,607 s on 16 vCPUs (Intel Xeon).", "r²SCAN+rVV10 single point on a slab in our DFT code, with a search for lower electronic states, 2 runs (150 to 190 atoms): 655 to 771 s each on 16 vCPUs (Intel Xeon).", "optB88-vdW single point on a slab in our DFT code, with a search for lower electronic states, 2 runs (150 to 190 atoms): 96 to 132 s each on 16 vCPUs (AMD EPYC).", "RPBE single point on a slab in our DFT code, with a search for lower electronic states, 2 runs (150 to 190 atoms): 90 to 292 s each on 16 vCPUs (Intel Xeon).", "rev-vdW-DF2 force constants of an adsorbate by finite differences in our DFT code, 7 runs (190 atoms): 1,018 to 5,964 s each on 16 vCPUs (AMD EPYC, Intel Xeon)."]}